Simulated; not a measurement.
{"formula": "K2AgF4", "space_group": "Cmce", "property": "magnetic moments under pressure", "method": {"name": "r²SCAN, from cells of slightly less and more volume with the shape and atoms relaxed, at 0 K", "program": "dft", "known_error": "In our tests of r²SCAN on three strongly magnetic metals, the net moment's fall with pressure was within 12% of the measured one in two of them, but three times too small in YFe₂, and in 29 crystals whose d ln m/d ln V was 1 or more, another meta-GGA found no magnetic order in half, and typically differed by a factor of two in the rest."}, "notes": ["The remaining notes are on the crystal's structure and ground state.", "A real form can lie above another if it is made at high pressure or temperature. DFT can also misrank two forms, as r²SCAN puts rutile above anatase, and hcp Co above bcc.", "Without a U, r²SCAN can turn an insulating oxide or halide with moments into a metal.", "r²SCAN can give a metal moments that are too large, or that the real one lacks, and can choose the wrong order."], "caution": "Some of these results are doubtful; see the notes after them.", "structure": {"cell": {"a": 5.984, "b": 12.755, "c": 6.447}, "sites": [["K", "8f", 0, 0.1401, 0.4736], ["Ag", "4a", 0, 0, 0], ["F", "8e", 0.25, 0.48, 0.25], ["F", "8f", 0, 0.1642, 0.0634]], "relaxed_in": "r²SCAN", "starting_structure": "a measured one from the Crystallography Open Database"}, "values": {"log_moment_slope_with_log_volume": 0.1, "hydrostatic_bulk_modulus_GPa": 41.1}, "ground_state": {"method": "r²SCAN", "program": "dft", "energy_above_hull_meV_per_atom": 20, "magnetic_order": "ferromagnetic", "kind_of_order_is_decided_in_this_method": false}, "notes_on_the_results": {"notes": ["With 2% less and more volume (steps of 0.02 in ln V), and the shape and atoms relaxed, in the same magnetic order, the pressure changes by +0.86 and −0.78 GPa, which is a bulk modulus of 41.1 GPa. Each 1% of volume changes a by 0.56%, b by 0.36% and c by 0.08%.", "The integral of the spin density's size, which is 0.16 μB per atom, changes by −0.24% when squeezed and by +0.15% when stretched, so d ln m/d ln V is 0.10. The net moment changes by −0.002 and +0.001 μB per formula unit.", "A small strain leads to a lower energy, so the structure may be unstable, and these results are for it with its symmetry kept.", "The remaining notes are on the crystal's structure and ground state.", "The crystal lies 20 meV per atom above another structure of this formula, one from the Materials Project in space group P2_1/c.", "The magnetic order is undecided, since the lowest states are too close to rank with confidence."]}, "run_times": {"this_property": ["r²SCAN relaxation in a fixed cell, 8 runs (14 atoms, 360 k-points, spin-polarised): from 21 s to 41 s (both of those: 2 steps) on 16 vCPUs (AMD EPYC), summing to 4.1 min."]}}